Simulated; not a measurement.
{"formula": "CoB", "space_group": "Pnma", "property": "electric field gradients and quadrupole couplings", "method": {"name": "r²SCAN", "program": "dft", "known_error": "In our tests on 74 crystals, 83 quadrupole couplings of various elements lay typically 10% from the measured ones, and within 25% four times in five, though small ones can be far off."}, "notes": ["The gradients are for atoms at rest. Vzz is the tensor's principal value of largest size. A coupling is the size of eQVzz/h, for the isotope's tabulated quadrupole moment Q (Stone, IAEA, INDC(NDS)-0833, 2021)."], "caution": "Some of these results are doubtful; see the notes after them.", "structure": {"cell": {"a": 5.114, "b": 3.044, "c": 3.881}, "sites": [["Co", "4c", 0.1772, 0.25, 0.1276], ["B", "4c", 0.0322, 0.25, 0.6251]], "relaxed_in": "r²SCAN", "starting_structure": "a measured one from the Crystallography Open Database"}, "values": {"sites": {"Co": {"Vzz_1e21_V_per_m2": -2.2, "asymmetry": 0.73, "isotope": "59Co", "quadrupole_coupling_size_MHz": 22.4, "highest_NQR_line_MHz": 4.52}, "B": {"Vzz_1e21_V_per_m2": 0.14, "asymmetry": 0.95, "Vzz_axis": "at 77° to its shortest bond (to B)", "isotope": "11B", "quadrupole_coupling_size_MHz": 0.139, "highest_NQR_line_MHz": 0.079}}}, "ground_state": {"method": "r²SCAN", "program": "dft", "energy_above_hull_meV_per_atom": 0, "magnetic_order": "none"}, "notes_on_the_results": {"notes": ["By Löwdin's projections, B's p orbital along the axis of Vzz holds 0.90 electrons, and the two across it 0.91 each on average. These counts move charge from anions to cations, so they compare only between sites with like neighbours, and to about 0.03 electron. So small an imbalance says little about the gradient.", "At Co, a coarser mesh of k-points may change the gradient by up to a quarter, or by 0.04 × 10²¹ V/m² where it is small.", "Where the asymmetry is near 1, Vzz's sign and axis say little.", "The remaining notes are on the crystal's structure and ground state.", "The ground state's bands, in r²SCAN, touch or overlap only slightly, and that functional can close a real gap."]}, "run_times": {"this_property": ["r²SCAN single point with electric field gradients, 2 runs (8 atoms): 10 s (2,970 k-points) and 18 s (6,270 k-points) on 16 vCPUs.", "r²SCAN single point (8 atoms, 1,386 k-points): 34 s on 4 vCPUs (Intel Xeon).", "Together these used 9.7 vCPU-minutes."]}}